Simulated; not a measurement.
{"formula": "Sc4MgHf", "space_group": "P4/mmm", "property": "electric field gradients and quadrupole couplings", "method": {"name": "r²SCAN", "program": "dft", "known_error": "In our tests on 74 crystals, none a known magnet or with a U, 83 quadrupole couplings lay typically 10% from the measured ones, but small ones can be far off, and in four salts with nearly degenerate d orbitals Fe's Mössbauer splittings were mostly 1.6 to 3 times too large."}, "notes": ["The gradients are for atoms at rest. Vzz is the tensor's principal value of largest size. A coupling is the size of eQVzz/h, for the isotope's tabulated quadrupole moment Q (Stone, IAEA, INDC(NDS)-0833, 2021). A site's number counts its element's sites in the structure's order.", "Spin–orbit coupling is left out, which can move the gradients at and beside Hf. In our tests it moved some heavy elements' by next to nothing, and Bi's in Bi₂Se₃ by over half.", "The gradients are those of the magnetic state, whose order, uneven filling of the orbitals or slight distortion can give a site a gradient or an asymmetry that the structure's symmetry forbids. Where it makes a site's atoms differ, the largest is given. An NQR line leaves out the hyperfine field of that order, which would split it.", "The remaining notes are on the crystal's structure and ground state.", "r²SCAN can give a metal moments that are too large, or that the real one lacks, and can choose the wrong order."], "caution": "Some of these results are doubtful; see the notes after them.", "values": {"sites": {"Sc1": {"Vzz_1e21_V_per_m2": -0.3, "asymmetry": 0.0, "Vzz_axis": "along c", "isotope": "45Sc", "quadrupole_coupling_size_MHz": 1.58, "highest_NQR_line_MHz": 0.338}, "Sc2": {"Vzz_1e21_V_per_m2": 0.88, "asymmetry": 0.0, "Vzz_axis": "along c", "isotope": "45Sc", "quadrupole_coupling_size_MHz": 4.67, "highest_NQR_line_MHz": 1.0}, "Mg": {"Vzz_1e21_V_per_m2": -0.56, "asymmetry": 0.0, "isotope": "25Mg", "quadrupole_coupling_size_MHz": 2.71, "highest_NQR_line_MHz": 0.814}, "Hf": {"Vzz_1e21_V_per_m2": 11.1, "asymmetry": 0.0, "isotope": "177Hf", "quadrupole_coupling_size_MHz": 904, "highest_NQR_line_MHz": 194}}}, "structure": {"cell": {"a": 3.265, "c": 13.5}, "sites": [["Sc", "2g", 0, 0, 0.3379], ["Sc", "2h", 0.5, 0.5, 0.1661], ["Mg", "1a", 0, 0, 0], ["Hf", "1d", 0.5, 0.5, 0.5]], "relaxed_in": "r²SCAN", "starting_structure": "a calculated one from the Alexandria database"}, "ground_state": {"method": "r²SCAN", "program": "dft", "energy_above_hull_meV_per_atom": 52, "magnetic_order": "antiferromagnetic"}, "notes_on_the_results": {"notes": ["At Mg and Hf, a coarser mesh of k-points may change the gradient by up to a quarter, or by 0.04 × 10²¹ V/m² where it is small."]}, "run_times": {"this_property": ["r²SCAN single point with electric field gradients, 2 runs (6 atoms, spin-polarised): 62 s (1,350 k-points) and 1.8 min (2,704 k-points) on 16 vCPUs (AMD EPYC)."]}}